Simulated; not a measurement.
{"formula": "CuSeF6", "space_group": "P-1", "property": "orbital make-up of the electronic states", "method": {"name": "r²SCAN+U (U = 3 eV on Cu), with Löwdin's projections of the states", "program": "our DFT code", "known_error": "In our tests on eleven compounds of Cr to Ni, VASP's U, which acts on other orbitals than our DFT code's, gave the d states 1 to 9 points more of the valence edge, in one made the lowest empty state another band's, and moved the d states' centre up by up to 0.4 eV and the anion's p down by up to 0.6 in the five where those were compared, while another choice of orbitals often changes a share by 10 to 60% of itself."}, "notes": ["Our DFT code projects the states on free atoms' orbitals, made orthogonal by Löwdin's method, and our own script averages over energy, so counts and shares are approximate.", "A shell's centre is the mean energy of the middle 80% of its filled states, over all its element's atoms, and its marks are the means around their 10% and 90% points. Its count includes its share of the bonds, so a formally empty shell has one too.", "What a shell has below the lowest energy that is counted, as in the 2s bands of N, O and F, is left out, so its count can be short.", "Energies are from the valence-band top, and states are counted down to −12 eV. A shell may have gaps between its marks, so its centre is a mean and needn't be a level. Weight in a distant band can pull a mark far out, and the centre too.", "The U lowers the filled states of the shell that it acts on and raises the empty ones, so these figures depend on its size.", "The shares of the highest filled and the lowest empty state are means over any states that are degenerate with them. Those within 0.3 eV can differ, since a flatter band nearby can outweigh that state.", "The rest of the states lies in shells that aren't named, such as most elements' outer s, or in no orbital, as between the atoms. Most metals' empty p shells aren't projected on, so their neighbours' counts and shares take in part of that weight.", "These states are calculated without spin–orbit coupling, which would split Se 4p.", "The remaining notes are on the crystal's structure and ground state.", "In our tests on five chlorides and bromides, the gap in r²SCAN with a U was up to 1.5 eV too narrow. We have tested no fluoride, whose gap may be several eV too narrow.", "r²SCAN+U can choose the wrong magnetic order, or give one to a crystal that really has none.", "With a U, an order of the d orbitals can distort a crystal far more than it really does."], "caution": "The crystal's structure or ground state is in some doubt; see the notes after the results.", "values": {"filled_shells": {"Cu 3d": {"electrons_per_atom": 9.1, "centre_eV": -3.76, "lower_mark_eV": -5.9, "upper_mark_eV": -1.8}, "Se 4p": {"electrons_per_atom": 1.6, "centre_eV": -7.04, "lower_mark_eV": -7.7, "upper_mark_eV": -4.7}, "F 2p": {"electrons_per_atom": 5.5, "centre_eV": -3.88, "lower_mark_eV": -6.6, "upper_mark_eV": -2.2}}, "shares_within_0.3_eV_of_the_valence_band_top_percent": {"F 2p": 62, "Cu 3d": 18, "the rest": 19}, "shares_within_0.3_eV_of_the_conduction_band_bottom_percent": {"Cu 3d": 76, "F 2p": 15, "Se 4p": 4, "the rest": 5}, "shares_of_the_highest_filled_state_percent": {"F 2p": 62, "Cu 3d": 19, "the rest": 19}, "shares_of_the_lowest_empty_state_percent": {"Cu 3d": 78, "F 2p": 12, "Se 4p": 5, "the rest": 5}}, "structure": {"cell": {"a": 4.999, "b": 5.086, "c": 5.373, "alpha": 91.81, "beta": 115.72, "gamma": 119.2}, "sites": [["Cu", "1a", 0, 0, 0], ["Se", "1g", 0, 0.5, 0.5], ["F", "2i", 0.1316, 0.8869, 0.7522], ["F", "2i", 0.1397, 0.7403, 0.2603], ["F", "2i", 0.4794, 0.6082, 0.7418]], "relaxed_in": "r²SCAN+U (U = 3 eV on Cu)", "starting_structure": "a calculated one from the Alexandria database"}, "ground_state": {"method": "r²SCAN+U", "program": "our DFT code", "energy_above_hull_meV_per_atom": 143, "magnetic_order": "antiferromagnetic"}, "notes_on_the_results": {"notes": ["The remaining notes are on the crystal's structure and ground state.", "The crystal's relaxation began in space group R-3 with 8 atoms in the primitive cell, and didn't keep that symmetry.", "The electrons with a U may settle in several states, and this is the lowest that a search found in this cell."]}, "run_times": {"this_property": ["Our DFT code, r²SCAN+U single point with density of states (16 atoms, 108 k-points, 1,092-point k-mesh for the density of states, spin-polarised): 54 s on 16 vCPUs (AMD EPYC)."]}}